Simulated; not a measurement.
{"formula": "Sr4SbAt5", "space_group": "C2/m", "property": "electric field gradients and quadrupole couplings", "method": {"name": "r²SCAN+rVV10", "program": "dft", "known_error": "In our tests on 74 crystals, 83 quadrupole couplings of various elements lay typically 10% from the measured ones, and within 25% four times in five, though small ones can be far off."}, "notes": ["The gradients are for atoms at rest. Vzz is the tensor's principal value of largest size. A coupling is the size of eQVzz/h, for the isotope's tabulated quadrupole moment Q (Stone, IAEA, INDC(NDS)-0833, 2021). A site's number counts its element's sites in the structure's order.", "Spin–orbit coupling is left out, which can move the gradients at and beside Sb and At. In our tests it moved some heavy elements' by next to nothing, and Bi's in Bi₂Se₃ by over half.", "We haven't compared a gradient at At1, At2 and At3 with measurement, so the known error doesn't cover it.", "The remaining notes are on the crystal's structure and ground state.", "Nearly all the compounds of At from which the hull is built are copies of like elements' compounds, so a missing competing phase is likelier than usual.", "Spin–orbit coupling, left out unless a result names it, is strong in At. In our r²SCAN tests it raised four astatides' formation energies by 0.2 eV per At atom, lowered KAtF₄'s by as much, and narrowed the astatides' gaps by up to 0.9 eV.", "The gap in r²SCAN+rVV10 is typically 20 to 30% too narrow, by our tests.", "With spin–orbit coupling a gap in r²SCAN+rVV10 is usually too narrow, so it needn't be nearer the real one than the gap without."], "values": {"sites": {"Sr1": {"Vzz_1e21_V_per_m2": -2.27, "asymmetry": 0.07, "isotope": "87Sr", "quadrupole_coupling_size_MHz": 16.7, "highest_NQR_line_MHz": 2.79}, "Sr2": {"Vzz_1e21_V_per_m2": 3.17, "asymmetry": 0.63, "isotope": "87Sr", "quadrupole_coupling_size_MHz": 23.4, "highest_NQR_line_MHz": 3.77}, "Sb": {"Vzz_1e21_V_per_m2": 1.59, "asymmetry": 0.69, "Vzz_axis": "at 42° to its shortest bond (to Sr)", "isotope": "121Sb", "quadrupole_coupling_size_MHz": 20.9, "highest_NQR_line_MHz": 5.82}, "At1": {"Vzz_1e21_V_per_m2": -34.7, "asymmetry": 0.4}, "At2": {"Vzz_1e21_V_per_m2": 4.12, "asymmetry": 0.03}, "At3": {"Vzz_1e21_V_per_m2": 13.5, "asymmetry": 0.15}}}, "structure": {"cell": {"a": 20.842, "b": 4.797, "c": 9.408, "beta": 104.95}, "sites": [["Sr", "4i", 0.1607, 0, 0.093], ["Sr", "4i", 0.4951, 0, 0.7632], ["Sb", "2a", 0, 0, 0], ["At", "2c", 0, 0, 0.5], ["At", "4i", 0.3265, 0, 0.65], ["At", "4i", 0.3319, 0, 0.1674]], "relaxed_in": "r²SCAN+rVV10", "starting_structure": "a guess, made by putting other elements into another crystal's structure, with its cell estimated from like compounds, by learned potentials and a fit to DFT's volumes"}, "ground_state": {"method": "r²SCAN+rVV10", "program": "dft", "energy_above_hull_meV_per_atom": 7, "magnetic_order": "none"}, "notes_on_the_results": {"notes": ["By Löwdin's projections, Sb's p orbital along the axis of Vzz holds 1.40 electrons, and the two across it 1.39 each on average. These counts move charge from anions to cations, so they compare only between sites with like neighbours, and to about 0.03 electron. In our tests an imbalance of under 0.2 electron followed the gradient poorly."]}, "run_times": {"this_property": ["r²SCAN+rVV10 single point with electric field gradients (10 atoms, 96 k-points): 39 s on 16 vCPUs (Intel Xeon).", "r²SCAN+rVV10 single point (10 atoms, 96 k-points): 41 s on 16 vCPUs (Intel Xeon).", "Together these used 21 vCPU-minutes."]}}